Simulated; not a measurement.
{"property": "capture of carriers at a defect's level", "host": "Hf₀.₅Zr₀.₅O₂ in hafnia's polar orthorhombic form, with Hf and Zr in alternate (001) planes", "formula": "HfZrO4", "space_group": "Pc", "defect": "C on a site of O next to Ta on a site of Hf", "symbol": "C_O–Ta_Hf", "level": "(+2/+1)", "lies_on": "site 2 of O's 4 kinds (2 Hf and 1 Zr at a mean 2.11 Å in the crystal)", "method": "Every value is calculated by DFT, and not measured, in our plane-wave PAW DFT code. Each is under its method's name: the screened hybrid HSE06; DD-r²SCAN, which is r²SCAN with a share of 1/ε∞ = 0.205 of unscreened exact exchange; the middle-range hybrid HISS; or plain r²SCAN, whose gap is too narrow. The cell has 144 sites, on r²SCAN's lattice, with one mean-value k-point and smooth cutoffs centred on 510 eV (HSE06 and HISS) and 540 eV (DD-r²SCAN and r²SCAN). Each charge's start came from a search of many sites, shapes and spins in r²SCAN and HSE06, on an earlier build. HSE06 relaxed those starts. To find two states that a downhill path joins, one charge's structure is then given the other charge and relaxed. Each method relaxed both states at those spins, and followed each along the line through the minima, with closed shells kept unpolarised. Lower electronic states were searched for at both minima's structures, and not at the other points. The points take a looser SCF tolerance than the default, which moved a test's energy by under 0.2 meV. Where the carrier leaves its orbital on the defect, the difference of the two curves is extended as a straight line. Levels have Kumagai and Oba's correction (Phys. Rev. B 89, 195205), and count from that method's own band edges. The ions beyond the cell are added, as a second vibration that a point charge displaces, to the relaxation energies, Huang–Rhys factors, light, barriers and cross-sections. Cross-sections follow Alkauskas, Yan and Van de Walle (Phys. Rev. B 90, 075202), on each method's anharmonic curves. All take HSE06's electron–phonon coupling with the bands within 26 meV of the edge, uncorrected for the cell's charge, and a point charge's Sommerfeld factor at HSE06's harmonic mean mass. That analysis is by our own code. There is no spin–orbit coupling, dispersion term, vibrational entropy or narrowing of the gap by vibrations.", "lab_check": {"result": "This kind missed most of the marks that were set before it was compared with measurements. Only its levels passed. The figures are HSE06's, mostly for Si, Ge and GaN, and no gate oxide or silicon nitride was checked.", "levels": "Passed in HSE06 and DD-r²SCAN, and missed in the other two. 55 of 57 were found, and missed by 0.13 eV on average (10% of the gap), and by up to 0.67. DD-r²SCAN's missed by 0.13, HISS's by 0.18 and r²SCAN's by 0.28. Differences within a host missed by 0.14 eV, which is 90% of their mean size, though those over 0.2 eV had the right sign in 93% of pairs. The only three in oxides (Ga₂O₃ and ZnO) were all about 0.4 eV too shallow (34 to 71% of their depth). HSE06's gaps of GaN and AlN are 8% too narrow, and the other hybrids' 5 to 16% too wide. Oxides' gaps may be further off.", "relaxation_energies": "Missed. 20 were too large by 0.17 eV on average (53% of the measured mean), as an offset and not a factor, and the other hybrids' were larger still. In GaN about 0.07 eV of that comes from how the measured ones are defined. Changes within a host were good to 28%, and those over 0.1 eV had the right sign in 96% of pairs. Ten phonon energies were 37% too low, largely as they leave out the ions beyond the cell.", "light": "Missed. All 16 energies were too low, by 0.45 eV on average (17%; DD-r²SCAN's missed by 12% and HISS's by 11%) and by up to 1.3 in ZnO, though changes over 0.2 eV within a host all had the right sign. Ten widths in GaN were within 11% on average, but their order was unreliable.", "cross_sections": "Missed badly. 30 of 44 got a value. The 16 that release under three times their relaxation energy were off by a median factor of 10, and by up to 10⁵. The other 14 were off by a median factor of about 6,000, and by up to 10¹⁰ or more, nearly all too low, as were all 7 at attractive centres.", "barriers": "Missed. The cross-sections' own had a value for only 11, which missed by 0.02 eV on average, or as much as their size. Of the 16 classical barriers on the curves, 8 were under 0.1 eV, and the rest were 0.12 to 2.3 eV. So a high barrier or a small cross-section here doesn't show that the real capture is slow."}, "known_error": "A random sample, of 69 levels of 25 defects, was repeated in HSE06 in a cell about twice as large, at one k-point. In gaps over 2 eV the levels moved by 0.3% of the gap on average, the relaxation energies by 1.5% of their mean and the barriers by 5% of theirs. In narrower gaps those were 1.3%, 7% and 27%, the last mostly in a few cases. Cross-sections typically moved under twofold, but at worst by over 10⁵ (in Ge). By the later, fuller set of those repeats, about one in nine distances between the minima, and one in seven Huang–Rhys factors, moved by 10% or more. Searching 26 crossings in all coordinates changed their barriers by about 20% of their mean, and lowered 5 by over 0.1 eV. In a small cell, VASP's HSE06 repeated 172 sums of the two relaxation energies to 0.3% of their mean in the wider gaps, and to 0.5% in the narrower. In one more it ended in another electronic state, and was 55% higher. A barrier that rests on an extended curve is rough. Searching 61 defects again, with three times the random moves, found a lower state at 7 of their 183 stable charges (4%).", "definitions": "Q is the mass-weighted distance along the straight line from the higher charge's minimum (x = 0) to the lower's (x = 1). A charge's relaxation energy is its energy at the other's structure above its own minimum. Its phonon energy is from the cell's curvature along Q about that minimum, and its Huang–Rhys factor counts the phonons in its relaxation. A barrier on the curves is the least classical energy at which the two states meet, with the carrier at its band's edge. Tunnelling or a crossing off the line can make a real activation energy far lower, and a repulsive centre's field adds to it. Marcus's is (released − λ)²/4λ, for the mean relaxation energy λ, where the two are within twofold. A capture is inverted if it releases more than the final charge's relaxation energy. Light's energies are vertical ones, between the level and that band's edge. They're given where they lie in the gap and both charges keep the carrier on the defect, and don't show that it glows. A width is at half height, for a Gaussian. It takes one vibration along the line for all those in the cell, and so is narrower than they would give wherever soft and stiff ones both take part. A cross-section is for direct capture by many phonons alone, into one final structure, and is the coefficient over √(3kT/m), with the density-of-states mass. It leaves out capture through excited or hydrogen-like states, other vibrations, Auger capture and light, so a real one can be far larger. The carrier is taken to be in its band, though many oxides trap holes by themselves. A host's atom between the sites, with an empty site beside it, has sometimes just swung aside by about 1 Å, with its bonds whole. A small v is a vacancy.", "notes_with_values_in_HSE06_unless_they_name_another_method": ["In this host HSE06 traps a hole with no defect, about 0.35 eV from its band's edge. So a defect binds one only by as much as its level is deeper than that.", "Some of these results are doubtful; see the notes after them."], "band_gap_eV": {"HSE06": 5.62, "DD-r²SCAN": 6.33, "HISS": 6.49, "r²SCAN": 4.47}, "level_above_valence_band_eV": {"HSE06": 2.84, "DD-r²SCAN": 3.27, "HISS": 3.5, "r²SCAN": 2.07}, "distance_between_the_minima_u½Å": {"HSE06": 2.83, "DD-r²SCAN": 2.77, "HISS": 2.73, "r²SCAN": 2.76}, "longest_move_of_an_atom_Å": {"HSE06": 0.16, "DD-r²SCAN": 0.15, "HISS": 0.15, "r²SCAN": 0.16}, "part_of_each_relaxation_energy_from_ions_beyond_the_cell_eV": 0.29, "states": [{"charge": 2, "net_spin_μB": 1, "structure_in_HSE06": "One C lies 0.54 Å from a 3-fold site of O, with 1 O at 1.41 Å, 1 Ta at 2.09 Å, 1 Hf at 2.26 Å and 2 Zr at 2.55 to 2.94 Å. One Ta lies 0.35 Å from a 7-fold site of Hf, with 6 O at 1.98 to 2.18 Å and 1 C at 2.09 Å. Those two atoms are 2.09 Å apart. Of the host's other atoms, these have drawn apart: Hf–O from 2.14 to 3.06 Å.", "relaxation_energy_eV": {"HSE06": 1.21, "DD-r²SCAN": 1.24, "HISS": 1.28, "r²SCAN": 1.14}, "phonon_energy_meV": {"HSE06": 31, "DD-r²SCAN": 33, "HISS": 34, "r²SCAN": 31}, "Huang_Rhys_factor": {"HSE06": 33.0, "DD-r²SCAN": 33.0, "HISS": 33.0, "r²SCAN": 31.0}}, {"charge": 1, "net_spin_μB": 0, "structure_in_HSE06": "One C lies 0.52 Å from a 3-fold site of O, with 1 O at 1.56 Å, 1 Ta at 2.05 Å, 1 Hf at 2.23 Å and 2 Zr at 2.30 to 2.80 Å. One Ta lies on a 7-fold site of Hf, with 6 O at 1.99 to 2.20 Å and 1 C at 2.05 Å. Those two atoms are 2.05 Å apart. Of the host's other atoms, these have drawn apart: Hf–O from 2.14 to 2.87 Å.", "relaxation_energy_eV": {"HSE06": 1.14, "DD-r²SCAN": 1.17, "HISS": 1.21, "r²SCAN": 1.08}, "phonon_energy_meV": {"HSE06": 31, "DD-r²SCAN": 32, "HISS": 33, "r²SCAN": 31}, "Huang_Rhys_factor": {"HSE06": 31.0, "DD-r²SCAN": 31.0, "HISS": 31.0, "r²SCAN": 29.0}}], "electron_capture": {"reaction": "C_O–Ta_Hf(+2) + e⁻ → C_O–Ta_Hf(+1)", "centre": "attractive", "energy_released_eV": {"HSE06": 2.78, "DD-r²SCAN": 3.06, "HISS": 2.99, "r²SCAN": 2.4}, "Marcus's_barrier_eV": {"HSE06": 0.55, "DD-r²SCAN": 0.72, "HISS": 0.61, "r²SCAN": 0.37}, "emitted_light_eV": {"HSE06": 1.64, "DD-r²SCAN": 1.9, "HISS": 1.78, "r²SCAN": 1.32}, "its_width_at_0_K_eV": {"HSE06": 0.51, "DD-r²SCAN": 0.52, "HISS": 0.53, "r²SCAN": 0.49}, "absorbed_light_that_frees_the_carrier_eV": {"HSE06": 3.98, "DD-r²SCAN": 4.31, "HISS": 4.28, "r²SCAN": 3.54}, "doubts_on_the_cross_section": "With the coupling at C_O–Ta_Hf(+2) instead, HSE06 gives 1.2e-21 cm². An attractive centre often captures much faster through its hydrogen-like states.", "direct_multiphonon_cross_section_at_300_K_cm²": {"HSE06": 2.8e-20, "DD-r²SCAN": 3.7e-22, "HISS": 5.4e-21, "r²SCAN": 2.4e-18}, "its_range_among_the_hybrids_in_decades": 1.9, "in_HSE06": {"coupling_eV_per_u½Å": 0.019, "coupling_taken_at": "C_O–Ta_Hf(+1)", "Sommerfeld_factor_at_300_K": 18.0, "coefficient_at_300_K_cm³_per_s": 2.4e-13, "cross_section_cm²": {"150 K": 5.2e-21, "450 K": 2e-19}, "its_activation_energy_near_300_K_eV": 0.11}}, "hole_capture": {"reaction": "C_O–Ta_Hf(+1) + h⁺ → C_O–Ta_Hf(+2)", "centre": "repulsive", "energy_released_eV": {"HSE06": 2.84, "DD-r²SCAN": 3.27, "HISS": 3.5, "r²SCAN": 2.07}, "Marcus's_barrier_eV": {"HSE06": 0.59, "DD-r²SCAN": 0.88, "HISS": 1.02, "r²SCAN": 0.21}, "emitted_light_eV": {"HSE06": 1.63, "DD-r²SCAN": 2.02, "HISS": 2.22, "r²SCAN": 0.93}, "its_width_at_0_K_eV": {"HSE06": 0.54, "DD-r²SCAN": 0.55, "HISS": 0.56, "r²SCAN": 0.52}, "absorbed_light_that_frees_the_carrier_eV": {"HSE06": 3.98, "DD-r²SCAN": 4.44, "HISS": 4.71, "r²SCAN": 3.15}, "direct_multiphonon_cross_section_at_300_K_cm²": {"HSE06": 2.2e-22, "DD-r²SCAN": "under 1e-24", "HISS": "under 1e-24", "r²SCAN": 1.1e-18}, "in_HSE06": {"coupling_eV_per_u½Å": 0.019, "coupling_taken_at": "C_O–Ta_Hf(+2)", "Sommerfeld_factor_at_300_K": 0.016, "coefficient_at_300_K_cm³_per_s": 1.6e-15, "cross_section_cm²": {"150 K": 4.8e-24, "450 K": 4.2e-21}, "its_activation_energy_near_300_K_eV": 0.18}}, "agreement_between_methods": {"the_level_lies": {"in the gap's upper half": "HSE06, DD-r²SCAN and HISS", "in the gap's lower half": "r²SCAN"}, "the_lower_barrier_on_the_curves_is": {"the hole's": "HSE06, DD-r²SCAN and r²SCAN", "the electron's": "HISS"}, "the_electron's_capture_is": {"inverted": "HSE06, DD-r²SCAN, HISS and r²SCAN"}, "the_hole's_capture_is": {"inverted": "HSE06, DD-r²SCAN, HISS and r²SCAN"}, "range_of_λ_among_the_hybrids_as_percent_of_its_mean": 6}, "atoms_in_HSE06": {"orbital_that_takes_the_carrier": "By Löwdin's projections at x = 0.5 and one k-point, which can make like atoms differ, it has 48% on C1 (mostly p), 11% on O1 (mostly p), 11% on Zr1 (mostly d) and 8% on Hf1 (mostly d), and 1% on the half of the atoms that is furthest from the defect.", "bonds_and_near_distances_that_change_most_Å_from_+2_to_+1": ["Zr1–C1 2.553 → 2.304", "Zr1–O8 2.224 → 2.436", "Hf2–O1 3.064 → 2.867", "O1–C1 1.410 → 1.563", "Zr2–C1 2.937 → 2.798", "Zr2–O1 2.250 → 2.180"], "columns": "atom | place at x = 0, in Å from the defect's middle | move to x = 1, in Å | moments at x = 0 and 1, in μB | Bader charges likewise", "nearest_atoms": ["C1 | 0.62 -0.77 -0.35 | 0.01 0.00 -0.13 | 0.48 0.00 | -0.48 -1.01", "Ta1 | -0.62 0.77 0.35 | 0.06 -0.06 -0.04 | 0.01 0.00 | 2.92 2.90", "O1 | -0.76 -1.05 -0.51 | -0.14 -0.07 0.04 | 0.15 0.00 | -1.22 -1.18", "O2 | 0.42 1.82 -0.97 | 0.01 0.07 0.03 | 0.02 0.00 | -1.34 -1.35", "O3 | -1.98 1.48 1.62 | 0.00 -0.03 -0.04 | 0.00 0.00 | -1.35 -1.36", "O4 | 0.62 1.85 1.52 | 0.01 -0.04 -0.01 | 0.00 0.00 | -1.35 -1.36", "O5 | -2.15 1.35 -0.91 | 0.04 0.00 -0.03 | 0.00 0.00 | -1.37 -1.37", "O6 | -0.18 -0.44 2.11 | 0.00 0.00 0.04 | 0.03 0.00 | -1.33 -1.34", "Hf1 | 2.06 -2.39 0.28 | -0.05 0.05 0.00 | 0.09 0.00 | 2.71 2.69", "Zr1 | 1.70 0.43 -2.33 | -0.11 -0.07 0.08 | 0.11 0.00 | 2.69 2.64", "O7 | 0.43 -3.35 -1.02 | -0.02 -0.04 0.02 | 0.00 0.00 | -1.38 -1.37", "Zr2 | -0.86 -2.32 -2.36 | 0.01 0.03 0.06 | 0.02 0.00 | 2.74 2.73", "Hf2 | -3.39 -2.35 0.36 | 0.04 0.01 0.00 | 0.00 0.00 | 2.76 2.76", "O8 | 3.27 1.43 -3.54 | 0.03 0.04 -0.03 | 0.01 0.00 | -1.38 -1.38"]}, "curves_in_HSE06": {"columns": "x | Q in u½Å | the cell's energy in eV above its own minimum, of C_O–Ta_Hf(+2) | of C_O–Ta_Hf(+1). Brackets mark a point that the curve leaves out, as one charge's electrons are changing their state there or before it, and a dash one that wasn't obtained.", "points": ["-1.60 | -4.53 | 2.610 | (5.245)", "-1.19 | -3.37 | 1.410 | 3.812", "-0.79 | -2.24 | 0.608 | 2.603", "-0.39 | -1.10 | 0.144 | 1.603", "0.00 | 0.00 | 0.000 | 0.854", "0.25 | 0.71 | 0.058 | 0.489", "0.50 | 1.42 | 0.232 | 0.222", "0.75 | 2.12 | 0.520 | 0.057", "1.00 | 2.83 | 0.922 | 0.000", "1.40 | 3.95 | 1.795 | 0.150", "1.78 | 5.05 | 2.943 | 0.616", "2.16 | 6.13 | 4.343 | 1.418", "2.55 | 7.22 | (5.610) | 2.621"]}, "host_crystal": {"primitive_cell_Å": ["0.0000 5.0511 0.0000", "-0.0077 0.0000 5.0781", "5.2654 0.0000 -0.0080"], "supercell_matrix": [[-2, 1, -1], [1, -2, -1], [-1, -2, 1]], "nearest_image_Å": 12.5, "means_over_directions_in_r²SCAN": {"optical_permittivity": 4.88, "static_permittivity": 23.6, "mean_longitudinal_optical_phonon_meV": 83}, "masses_of_one_band_and_valley_in_HSE06": {"electron": {"density_of_states": 1.8, "harmonic_mean": 1.8}, "hole": {"density_of_states": 2.5, "harmonic_mean": 1.7}}}, "notes_on_the_results": {"notes_with_values_in_HSE06_unless_they_name_another_method": ["This C_O–Ta_Hf(+2) lies 0.13 eV above the lowest that was found at that charge, which lies on site 3 of O's 4 kinds (2 Hf and 2 Zr at a mean 2.19 Å in the crystal). The level between the two charges' lowest states, which needs a change of site, is at 2.97 eV from the valence band's edge.", "C_O–Ta_Hf(+2) is never the lowest charge (a negative U), by at least 0.19 eV: +3 and -1 are equal at 2.86 eV from the valence band's edge, though their lowest states and its own aren't all on one kind of site.", "C_O–Ta_Hf(+1) is never the lowest charge (a negative U), by at least 0.30 eV: +3 and -1 are equal at 2.86 eV from the valence band's edge, though their lowest states and its own aren't all on one kind of site."]}, "run_times": ["HSE06 relaxation and search for lower electronic states in our DFT code, 4 runs (144 atoms): 29 to 41 s each on one H100.", "HSE06 in our DFT code: both charges' relaxations, the points of both curves, and the searches for lower electronic states (144 atoms): 228 s on one H100.", "HSE06 relaxation of the perfect supercell, and band edges in the primitive cell, in our DFT code (144 atoms): 24 s on one H200.", "HSE06 electron–phonon couplings with the band edges in our DFT code (144 atoms): 141 s on one H100.", "DD-r²SCAN in our DFT code: both charges' relaxations, the points of both curves, and the searches for lower electronic states (144 atoms): 281 s on one H100.", "DD-r²SCAN relaxation of the perfect supercell, and band edges in the primitive cell, in our DFT code (144 atoms): 24 s on one H200.", "HISS in our DFT code: both charges' relaxations, the points of both curves, and the searches for lower electronic states (144 atoms): 306 s on one H100.", "HISS relaxation of the perfect supercell, and band edges in the primitive cell, in our DFT code (144 atoms): 34 s on one H200.", "r²SCAN in our DFT code: both charges' relaxations, the points of both curves, and the searches for lower electronic states (144 atoms): 1,221 s on 32 vCPUs (AMD EPYC 9755).", "r²SCAN relaxation of the perfect supercell, and band edges in the primitive cell, in our DFT code (144 atoms): 17 s on 32 vCPUs (AMD EPYC)."]}